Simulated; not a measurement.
{"formula": "Gd2O2Se", "space_group": "P-3m1", "property": "band gap", "method": {"name": "HSE06, without phonons or spin–orbit coupling", "program": "dft", "known_error": "In our tests on 150 semiconductors to which it gave 1 to 4 eV, HSE06 missed the measured gap by 0.3 eV on average, and was up to about 1 eV too narrow in ionic ones."}, "notes": ["Whether the gap is direct is judged in the zone of the magnetic cell, which is twice as large as the crystal's primitive cell and folds its bands.", "HSE06 with spin–orbit coupling isn't set up here for magnets.", "The remaining notes are on the crystal's structure and ground state.", "r²SCAN can choose the wrong magnetic order, or give one to a crystal that really has none."], "caution": "The crystal's structure or ground state is in some doubt; see the notes after the results.", "values": {"band_gap_eV": 3.2, "gap_type": "indirect", "least_direct_gap_eV": 3.36, "band_gap_with_spin_orbit_eV": null}, "structure": {"cell": {"a": 3.891, "c": 6.878}, "sites": [["Gd", "2d", "1/3", "2/3", 0.2898], ["O", "2d", "1/3", "2/3", 0.6251], ["Se", "1a", 0, 0, 0]], "relaxed_in": "r²SCAN", "starting_structure": "a measured one from the Crystallography Open Database"}, "measured": ["The measured optical gap is about 3.6 eV, at an unstated temperature, on a powder, taken here to be of the form with space group P-3m1 (Tarasenko et al., Journal of Solid State Chemistry, 2022).", "A measured optical gap includes the effect of vibrations, which usually narrow it, by as much as 1 eV in the widest gaps. The exciton's binding lowers it too, and only some calculations include that. It can lie above a calculated one where the gap is indirect or forbidden, or where it is read from a Tauc plot, which depends on the kind of transition that is assumed."], "ground_state": {"method": "r²SCAN", "program": "dft", "energy_above_hull_meV_per_atom": 0, "band_gap_eV": 2.46, "magnetic_order": "antiferromagnetic"}, "notes_on_the_results": {"notes": ["The remaining notes are on the crystal's structure and ground state.", "Learned potentials relaxed some other structures of this formula and put them higher, and DFT didn't calculate them, so one may still be lower."]}, "run_times": {"this_property": ["HSE06 single point with band energies (10 atoms, 48 k-points, bands at 2 k-points, spin-polarised): 26 s on 16 vCPUs (AMD EPYC)."]}}